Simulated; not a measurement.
{"formula": "V6RhAu", "space_group": "Pm-3", "property": "orbital make-up of the electronic states", "method": {"name": "r²SCAN, with Löwdin's projections of the states", "program": "our DFT code", "known_error": "In our tests on 61 crystals, our DFT code and VASP agreed within 0.05 eV on a centre and 1 point on a share nine times in ten, but another choice of orbitals often changes a share by 10 to 60% of itself, and typically moves a centre by 0.1 eV, or by 0.3 for an early metal's d and 0.7 for a metal's p."}, "notes": ["Our DFT code projects the states on free atoms' orbitals, made orthogonal by Löwdin's method, and our own script averages over energy, so counts and shares are approximate.", "A shell's centre is the mean energy of the middle 80% of its filled states, over all its element's atoms, and its marks are the means around their 10% and 90% points. Its count includes its share of the bonds, so a formally empty shell has one too.", "Energies are from the Fermi level, and states are counted down to −12 eV, or −17 for V 3d. A shell may have gaps between its marks, so its centre is a mean and needn't be a level. Weight in a distant band can pull a mark far out, and the centre too.", "Densities of states are of both spins, and are converged to about 5%, except beside narrow peaks and in dips. Those at the Fermi level are averaged over about 0.1 eV, so beside a steep edge they take in its tail.", "The rest of the states lies in shells that aren't named, such as most elements' outer s, or in no orbital, as between the atoms. Most metals' empty p shells aren't projected on, so their neighbours' counts and shares take in part of that weight.", "These states are calculated without spin–orbit coupling, which would split Au 5d.", "The remaining notes are on the crystal's structure and ground state.", "r²SCAN can give a metal moments that are too large, or that the real one lacks, and can choose the wrong order."], "values": {"filled_shells": {"V 3d": {"electrons_per_atom": 4.0, "centre_eV": -1.69, "lower_mark_eV": -4.4, "upper_mark_eV": -0.4}, "Rh 4d": {"electrons_per_atom": 8.2, "centre_eV": -3.6, "lower_mark_eV": -4.3, "upper_mark_eV": -1.7}, "Au 5d": {"electrons_per_atom": 9.4, "centre_eV": -6.24, "lower_mark_eV": -6.5, "upper_mark_eV": -4.8}}, "states_at_the_fermi_level_per_eV_per_atom": 1.05, "mean_states_per_eV_per_atom_in_ranges_from_the_fermi_level": {"−1.5 to 0 eV": 1.22, "−0.3 to 0 eV": 0.9, "0 to 0.3 eV": 1.01, "0 to 1.5 eV": 1.05}, "shares_at_the_fermi_level_percent": {"V 3d": 82, "Rh 4d": 6, "Au 5d": 3, "the rest": 9}, "states_at_the_fermi_level_per_eV_per_atom_of_its_element": {"V 3d": 1.15, "Rh 4d": 0.48, "Au 5d": 0.27}}, "structure": {"cell": {"a": 4.805}, "sites": [["V", "6f", 0.2443, 0, 0.5], ["Rh", "1a", 0, 0, 0], ["Au", "1b", 0.5, 0.5, 0.5]], "relaxed_in": "r²SCAN", "starting_structure": "a calculated one, made by putting other elements into a structure from the Materials Project or the Crystallography Open Database and relaxing it with the learned potential PET-OMat"}, "ground_state": {"method": "r²SCAN", "program": "our DFT code", "energy_above_hull_meV_per_atom": 24, "magnetic_order": "antiferromagnetic"}, "notes_on_the_results": {"notes": ["Within 1.5 eV of the Fermi level the density of states, per eV and atom and averaged over about 0.1 eV, is highest (2.11) at the lower end of that range. Within 1.5 eV of the Fermi level it is lowest (0.60) at +1.15 eV."]}, "run_times": {"this_property": ["Our DFT code, r²SCAN single point with density of states (8 atoms, 8×8×8 k-mesh, 14×14×14 k-mesh for the density of states, spin-polarised): 3.3 min on 16 vCPUs (AMD EPYC)."]}}